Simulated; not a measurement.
{"formula": "LiNH2SO3", "space_group": "Pca2_1", "property": "refractive index and optical absorption", "method": {"name": "r²SCAN by independent particles, moved to HSE06's gap, without excitons, local fields, phonons or spin–orbit coupling", "program": "dft", "known_error": "In our tests on 54 crystals with direct gaps over 1.2 eV, it missed the refractive index measured below the gap by 3% on average, while Abbe numbers were about a quarter too high, and absorption near the edge was often only half the measured."}, "notes": ["The onsets share the error of HSE06's gap. In our tests on 19 crystals other than halides to which it gave over 6 eV, HSE06 missed the measured gap, mostly an edge of absorption, by 0.65 eV on average, and was usually too narrow.", "The remaining notes are on the crystal's structure and ground state.", "The gap in r²SCAN is typically 20 to 30% too narrow, by our tests."], "structure": {"cell": {"a": 16.31, "b": 5.026, "c": 8.28}, "sites": [["Li", "4a", 0.0932, 0.0584, 0], ["Li", "4a", 0.1559, 0.5495, 0.2062], ["N", "4a", 0.087, 0.4756, 0.7105], ["N", "4a", 0.1663, 0.9859, 0.4907], ["H", "4a", 0.0305, 0.5165, 0.7575], ["H", "4a", 0.0944, 0.5701, 0.6026], ["H", "4a", 0.159, 0.0808, 0.5984], ["H", "4a", 0.2219, 0.0247, 0.4402], ["S", "4a", 0.0909, 0.051, 0.3674], ["S", "4a", 0.1597, 0.5591, 0.8366], ["O", "4a", 0.0191, 0.9409, 0.446], ["O", "4a", 0.0821, 0.3371, 0.3359], ["O", "4a", 0.1144, 0.9116, 0.2176], ["O", "4a", 0.1372, 0.4186, 0.9865], ["O", "4a", 0.1621, 0.8471, 0.8638], ["O", "4a", 0.2347, 0.4606, 0.7636]], "relaxed_in": "r²SCAN", "starting_structure": "a measured one from the Crystallography Open Database"}, "values": {"refractive_index_at_long_wavelengths": 1.54, "electronic_permittivity": 2.36, "refractive_index_at_589_nm": 1.55, "refractive_index_at_589_nm_by_polarisation": {"along a": 1.54, "along b": 1.55, "along c": 1.54}, "birefringence_at_long_wavelengths": 0.004, "birefringence_at_589_nm": 0.005, "abbe_number": 80, "onset_of_direct_absorption_at_1_per_μm_eV": 8.03, "onset_above_band_gap_eV": 0.57, "onset_of_direct_absorption_at_10_per_μm_eV": 9.36, "direct_absorption_at_589_nm_per_μm": 0, "efficiency_of_an_ideal_solar_cell_0.5_μm_thick_by_direct_absorption_percent": 0.0}, "measured": ["Measured on LiNH2SO3 (phase not stated): refractive index 1.507 (at 589 nm, middle principal value).", "Measured on LiNH2SO3 (phase not stated): size of the birefringence 0.007 (at 589 nm)."], "ground_state": {"method": "r²SCAN", "program": "dft", "energy_above_hull_meV_per_atom": 78, "magnetic_order": "none"}, "notes_on_the_results": {"notes": ["Every transition is moved up by 1.16 eV, which makes the least direct gap 7.50 eV, as in HSE06. The band gap in HSE06 is 7.46 eV, and without phonons nothing is absorbed between the two.", "The transition across r²SCAN's least direct gap, at Γ, is weak: its Kane energy 2|p|²/m is 0.34 eV, as a mean over polarisations (0.00 along a, 1.0 along b and 0.00 along c). That is summed over the 2 transitions within about 0.03 eV of the lowest. The first transition at that point whose mean Kane energy is 1 eV or more lies 1.51 eV higher.", "Direct absorption that is under 1 per μm, but can still matter in a thick piece, begins at the least direct gap of 7.50 eV.", "Some polarisation reaches 1 per μm at 7.61 eV, and at 8.48 eV all of them do, a spread of 0.87 eV. By axis, it is first reached at 8.48 eV along a, 7.61 eV along b and 8.40 eV along c.", "Up to 15 eV, the mean ε₂, smoothed by 0.1 eV, has a peak of 3.1 at 11.5 eV."]}, "run_times": {"this_property": ["HSE06 single point with band energies (64 atoms, 8 k-points, bands at 4 k-points): 45 s on 16 vCPUs (AMD EPYC).", "r²SCAN single point with independent-particle optics (64 atoms, 24 k-points, 306 bands, k·p interpolation between the k-points): 81 s on 16 vCPUs (AMD EPYC).", "r²SCAN single point with independent-particle optics (64 atoms, 24 k-points, 1 k-point for the optics, 115 empty bands): 37 s on 16 vCPUs (AMD EPYC).", "Together these used 43 vCPU-minutes."]}}